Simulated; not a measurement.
{"formula": "La6FeBi2", "space_group": "P-62m", "property": "Bader charges", "method": {"name": "r²SCAN+rVV10, with Bader's analysis of the density", "program": "our DFT code", "known_error": "In our tests on over 100 crystals, our DFT code's and VASP's mean charges of an element differed by 0.01 e in the median, and by about 0.3 e at most, in perchlorates, where our DFT code's match a calculation with all the electrons."}, "notes": ["Sites are numbered by element in the order of the structure's list, and are given only where an element's atoms differ by 0.05 e or more.", "A Bader charge is not an oxidation state: in a salt it's usually smaller, and in an alloy it also counts how the atoms share the space.", "Our own script averages the atoms' charges, and gives any maximum of the density on a bond between two like atoms of a non-metal or metalloid to those atoms.", "Electrons between the atoms, as in an electride, count as an atom's unless the density has a maximum there.", "The values leave out spin–orbit coupling.", "The remaining notes are on the crystal's structure and ground state.", "r²SCAN puts the magnetic metals Cr, Fe and Co too low in energy beside many of their compounds, so one that has been made can seem unstable, most of all where that element is among its competing phases.", "A non-collinear magnetic order, of which none was calculated, may be lower.", "r²SCAN+rVV10 can give a metal moments that are too large, or that the real one lacks, and can choose the wrong order."], "caution": "The crystal's structure or ground state is in some doubt; see the notes after the results.", "structure": {"cell": {"a": 8.52, "c": 4.585}, "sites": [["La", "3f", 0.4184, 0, 0], ["La", "3g", 0.7761, 0, 0.5], ["Fe", "1a", 0, 0, 0], ["Bi", "2d", "1/3", "2/3", 0.5]], "relaxed_in": "r²SCAN+rVV10", "starting_structure": "a guess, made by putting other elements into another crystal's structure, and relaxing or resizing it with learned potentials"}, "values": {"mean_charges_e": {"La": 0.85, "Fe": -1.63, "Bi": -1.74}, "charges_of_unlike_sites_e": {"La1": 1.06, "La2": 0.65}, "mean_basin_volumes_Å3": {"La": 28.9, "Fe": 29.6, "Bi": 42.5}}, "ground_state": {"method": "r²SCAN+rVV10", "program": "our DFT code", "energy_above_hull_meV_per_atom": 88, "magnetic_order": "antiferromagnetic"}, "notes_on_the_results": {"notes": ["The remaining notes are on the crystal's structure and ground state.", "In its magnetic order, a distortion shifts atoms by up to 0.03 Å, which is averaged out in the structure that is given."]}, "run_times": {"this_property": ["Our DFT code, r²SCAN+rVV10 single point with Bader charges (18 atoms, 216 k-points, spin-polarised): 3.9 min on 16 vCPUs (AMD EPYC)."]}}